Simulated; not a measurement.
{"formula": "IrAl", "space_group": "Pm-3m", "property": "cell", "units": {"volume": "Å³ per atom", "a": "Å"}, "notes": ["A calculated cell leaves out zero-point and thermal expansion, unless its method names them.", "The starting structure is a calculated one from the Open Quantum Materials Database, with 2 atoms in the primitive cell.", "A method without structure_from relaxed the crystal itself. Its time sums all of its runs on this crystal, with any search of magnetic orders. A method with structure_from starts from that ground state, whose runs its time leaves out, and so does one with relaxed_again_from, which then relaxes the crystal by its own method. Runs on elements and free atoms, which many crystals share, are mostly left out too. Machines differ, so like runs' times can differ severalfold. K-points are counted before symmetry."], "calculated": {"learned potentials": [{"method": "MACE-MPA-0 (a learned potential that was trained on PBE), at its own relaxed structure and not DFT's", "program": "UPET 0.3.1; MACE 0.3.16; ASE 3.30", "calculation": "a look by learned potentials", "values": {"volume": 13.63}, "vCPU_hours": 0.19, "longest_run": "The learned potentials MACE-MPA-0, PET-MAD, PET-OMat and PET-OMATPES, relaxation in each (11 atoms): 32 s on 4 vCPUs (AMD EPYC)", "time_is_shared_with": ["PET-MAD", "PET-OMATPES", "PET-OMat"]}, {"method": "PET-MAD (a learned potential that was trained on r²SCAN), at its own relaxed structure and not DFT's", "program": "UPET 0.3.1; MACE 0.3.16; ASE 3.30", "calculation": "a look by learned potentials", "values": {"volume": 13.47}, "vCPU_hours": 0.19, "longest_run": "The learned potentials MACE-MPA-0, PET-MAD, PET-OMat and PET-OMATPES, relaxation in each (11 atoms): 32 s on 4 vCPUs (AMD EPYC)", "time_is_shared_with": ["PET-OMATPES", "PET-OMat", "MACE-MPA-0"]}, {"method": "PET-OMat (a learned potential that was trained on PBE), at its own relaxed structure and not DFT's", "program": "UPET 0.3.1; MACE 0.3.16; ASE 3.30", "calculation": "a look by learned potentials", "values": {"volume": 13.69}, "vCPU_hours": 0.19, "longest_run": "The learned potentials MACE-MPA-0, PET-MAD, PET-OMat and PET-OMATPES, relaxation in each (11 atoms): 32 s on 4 vCPUs (AMD EPYC)", "time_is_shared_with": ["PET-MAD", "PET-OMATPES", "MACE-MPA-0"]}, {"method": "PET-OMATPES (a learned potential that was trained on r²SCAN), at its own relaxed structure and not DFT's", "program": "UPET 0.3.1; MACE 0.3.16; ASE 3.30", "calculation": "a look by learned potentials", "values": {"volume": 13.43}, "vCPU_hours": 0.19, "longest_run": "The learned potentials MACE-MPA-0, PET-MAD, PET-OMat and PET-OMATPES, relaxation in each (11 atoms): 32 s on 4 vCPUs (AMD EPYC)", "time_is_shared_with": ["PET-MAD", "PET-OMat", "MACE-MPA-0"]}], "the local density approximation": [{"method": "LDA", "program": "our DFT code", "values": {"volume": 13.09, "a": 2.969}, "vCPU_hours": 0.1, "longest_run": "Our DFT code, LDA relaxation (2 atoms, 3,456 k-points, 5 steps): 19 s on 4 vCPUs (Intel Xeon)"}], "GGAs": [{"method": "AM05", "program": "VASP 6.6.1", "values": {"volume": 13.3, "a": 2.985}}, {"method": "BLYP", "program": "our DFT code", "values": {"volume": 14.21, "a": 3.051}, "vCPU_hours": 0.11, "longest_run": "Our DFT code, BLYP relaxation (2 atoms, 3,456 k-points, 5 steps): 19 s on 4 vCPUs (Intel Xeon)"}, {"method": "PBE", "program": "VASP 6.6.1", "values": {"volume": 13.71, "a": 3.015}}, {"method": "PBE", "program": "our DFT code", "values": {"volume": 13.71, "a": 3.016}, "vCPU_hours": 0.057, "longest_run": "Our DFT code, PBE relaxation (2 atoms, 8,788 k-points, 4 steps): 9 s on 4 vCPUs (AMD EPYC)"}, {"method": "PBEsol", "program": "our DFT code", "values": {"volume": 13.36, "a": 2.989}, "vCPU_hours": 0.1, "longest_run": "Our DFT code, PBEsol relaxation (2 atoms, 3,456 k-points, 5 steps): 18 s on 4 vCPUs (Intel Xeon)"}, {"method": "PBEsol", "program": "VASP 6.6.1", "values": {"volume": 13.36, "a": 2.989}}, {"method": "revPBE", "program": "our DFT code", "values": {"volume": 13.87, "a": 3.027}, "vCPU_hours": 0.096, "longest_run": "Our DFT code, revPBE relaxation (2 atoms, 8,788 k-points, 5 steps): 23 s on 4 vCPUs (Intel Xeon)"}, {"method": "RPBE", "program": "our DFT code", "values": {"volume": 13.92, "a": 3.031}, "vCPU_hours": 0.069, "longest_run": "Our DFT code, RPBE relaxation (2 atoms, 8,788 k-points, 4 steps): 10 s on 4 vCPUs (Intel Xeon)"}], "GGAs with dispersion forces": [{"method": "BEEF-vdW", "program": "VASP 6.6.1", "values": {"volume": 13.76, "a": 3.019}}, {"method": "optB86b-vdW", "program": "VASP 6.6.1", "values": {"volume": 13.54, "a": 3.003}}, {"method": "optB88-vdW", "program": "VASP 6.6.1", "values": {"volume": 13.72, "a": 3.016}}, {"method": "PBE+D3", "program": "our DFT code", "values": {"volume": 13.31, "a": 2.986}, "vCPU_hours": 0.056, "longest_run": "Our DFT code, PBE+D3 relaxation (2 atoms, 8,788 k-points, 4 steps): 8 s on 4 vCPUs (AMD EPYC)"}, {"method": "rev-vdW-DF2", "program": "VASP 6.6.1", "values": {"volume": 13.56, "a": 3.004}}, {"method": "revPBE+D3", "program": "our DFT code", "values": {"volume": 13.1, "a": 2.97}, "vCPU_hours": 0.1, "longest_run": "Our DFT code, revPBE+D3 relaxation (2 atoms, 3,456 k-points, 5 steps): 19 s on 4 vCPUs (Intel Xeon)"}, {"method": "rVV10", "program": "VASP 6.6.1", "values": {"volume": 14.01, "a": 3.037}}, {"method": "vdW-DF-cx", "program": "VASP 6.6.1", "values": {"volume": 13.44, "a": 2.996}}, {"method": "vdW-DF2", "program": "VASP 6.6.1", "values": {"volume": 14.54, "a": 3.075}}, {"method": "vdW-DF3-opt2", "program": "VASP 6.6.1", "values": {"volume": 13.52, "a": 3.001}}], "meta-GGAs": [{"method": "LAK", "program": "VASP 6.6.1", "values": {"volume": 13.52, "a": 3.002}}, {"method": "MS2", "program": "VASP 6.6.1", "values": {"volume": 13.3, "a": 2.985}}, {"method": "OFR2", "program": "VASP 6.6.1", "values": {"volume": 13.35, "a": 2.989}}, {"method": "revTPSS", "program": "VASP 6.6.1", "values": {"volume": 13.34, "a": 2.988}}, {"method": "r²SCAN", "program": "our DFT code", "values": {"volume": 13.4, "a": 2.993}, "vCPU_hours": 0.12, "longest_run": "Our DFT code, r²SCAN relaxation (2 atoms, 8,788 k-points, 5 steps): 24 s on 4 vCPUs (Intel Xeon)"}, {"method": "r²SCAN", "program": "VASP 6.6.1", "values": {"volume": 13.38, "a": 2.991}}, {"method": "r²SCAN", "program": "ABINIT 10.8.3", "values": {"volume": 13.45, "a": 2.996}}, {"method": "r²SCAN+D3", "program": "our DFT code", "values": {"volume": 13.23, "a": 2.98}, "vCPU_hours": 0.084, "longest_run": "Our DFT code, r²SCAN+D3 single point with band energies (2 atoms, 13×13×13 k-mesh, bands at 288 k-points): 13 s on 4 vCPUs (Intel Xeon)"}, {"method": "r²SCAN+D4", "program": "our DFT code", "values": {"volume": 13.29, "a": 2.984}, "vCPU_hours": 0.099, "longest_run": "Our DFT code, r²SCAN+D4 relaxation (2 atoms, 8,788 k-points, 5 steps): 23 s on 4 vCPUs (Intel Xeon)"}, {"method": "r²SCAN+rVV10", "program": "our DFT code", "values": {"volume": 13.32, "a": 2.986}, "vCPU_hours": 0.12, "longest_run": "Our DFT code, r²SCAN+rVV10 relaxation (2 atoms, 8,788 k-points, 5 steps): 26 s on 4 vCPUs (Intel Xeon)"}, {"method": "r²SCAN-L", "program": "VASP 6.6.1", "values": {"volume": 13.56, "a": 3.004}}, {"method": "SCAN", "program": "VASP 6.6.1", "values": {"volume": 13.09, "a": 2.969}}], "hybrid functionals": [{"method": "B3LYP", "program": "our DFT code", "values": {"volume": 13.73, "a": 3.017}, "vCPU_hours": 5.3, "longest_run": "Our DFT code, B3LYP single point, with its SCF unconverged (2 atoms, 1,458 k-points, spin-polarised): 7.2 min on 16 vCPUs (Intel Xeon)"}, {"method": "HSE06", "program": "our DFT code", "values": {"volume": 13.28, "a": 2.984}, "vCPU_hours": 1.4, "longest_run": "Our DFT code, HSE06 relaxation (2 atoms, 1,458 k-points, 4 steps): 93 s on 16 vCPUs (AMD EPYC)"}, {"method": "HSE06", "program": "VASP 6.6.1", "values": {"volume": 13.27, "a": 2.983}}, {"method": "HSE06+D3", "program": "our DFT code", "values": {"volume": 12.8, "a": 2.948}, "vCPU_hours": 1.3, "longest_run": "Our DFT code, HSE06+D3 single point (2 atoms, 1,458 k-points, spin-polarised): 91 s on 16 vCPUs (Intel Xeon)"}, {"method": "HSEsol", "program": "our DFT code", "values": {"volume": 13.08, "a": 2.968}, "vCPU_hours": 2.1, "longest_run": "Our DFT code, HSEsol relaxation (2 atoms, 1,458 k-points, 5 steps): 2.9 min on 16 vCPUs (Intel Xeon)"}, {"method": "PBE0", "program": "our DFT code", "values": {"volume": 13.29, "a": 2.984}, "vCPU_hours": 2.5, "longest_run": "Our DFT code, PBE0 single point (2 atoms, 1,458 k-points, spin-polarised): 3.2 min on 16 vCPUs (Intel Xeon)"}, {"method": "r²SCAN0", "program": "our DFT code", "values": {"volume": 13.11, "a": 2.971}, "vCPU_hours": 1.7, "longest_run": "Our DFT code, r²SCAN0 single point (2 atoms, 1,458 k-points): 1.9 min on 16 vCPUs (Intel Xeon)"}, {"method": "r²SCANh", "program": "our DFT code", "values": {"volume": 13.28, "a": 2.984}, "vCPU_hours": 2.4, "longest_run": "Our DFT code, r²SCANh single point (2 atoms, 1,458 k-points, spin-polarised): 4.3 min on 16 vCPUs (Intel Xeon)"}]}}